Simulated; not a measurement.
{"formula": "La2Cu7Al3", "space_group": "P2/m", "property": "electric field gradients and quadrupole couplings", "method": {"name": "r²SCAN", "program": "dft", "known_error": "In our tests on 74 crystals, 83 quadrupole couplings of various elements lay typically 10% from the measured ones, and within 25% four times in five, though small ones can be far off."}, "notes": ["The gradients are for atoms at rest. Vzz is the tensor's principal value of largest size. A coupling is the size of eQVzz/h, for the isotope's tabulated quadrupole moment Q (Stone, IAEA, INDC(NDS)-0833, 2021). A site's number counts its element's sites in the structure's order."], "caution": "Some of these results are doubtful; see the notes after them.", "structure": {"cell": {"a": 5.251, "b": 4.182, "c": 9.024, "beta": 90.77}, "sites": [["La", "2m", 0.2533, 0, 0.2477], ["Cu", "1b", 0, 0.5, 0], ["Cu", "1e", 0.5, 0.5, 0], ["Cu", "1f", 0, 0.5, 0.5], ["Cu", "2m", 0.2435, 0, 0.5839], ["Cu", "2m", 0.2502, 0, 0.9179], ["Al", "1h", 0.5, 0.5, 0.5], ["Al", "2n", 0.239, 0.5, 0.7563]], "relaxed_in": "r²SCAN", "starting_structure": "a calculated one from the Materials Project"}, "values": {"sites": {"La": {"Vzz_1e21_V_per_m2": 3.82, "asymmetry": 0.28, "isotope": "139La", "quadrupole_coupling_size_MHz": 19.0, "highest_NQR_line_MHz": 4.05}, "Cu1": {"Vzz_1e21_V_per_m2": 3.71, "asymmetry": 0.63, "Vzz_axis": "at 64° to its shortest bond (to Al)", "isotope": "63Cu", "quadrupole_coupling_size_MHz": 19.7, "highest_NQR_line_MHz": 10.5}, "Cu2": {"Vzz_1e21_V_per_m2": 3.92, "asymmetry": 0.62, "Vzz_axis": "at 64° to its shortest bond (to Al)", "isotope": "63Cu", "quadrupole_coupling_size_MHz": 20.8, "highest_NQR_line_MHz": 11.1}, "Cu3": {"Vzz_1e21_V_per_m2": -3.15, "asymmetry": 0.15, "Vzz_axis": "along b", "isotope": "63Cu", "quadrupole_coupling_size_MHz": 16.7, "highest_NQR_line_MHz": 8.4}, "Cu4": {"Vzz_1e21_V_per_m2": -2.93, "asymmetry": 0.5, "Vzz_axis": "along b", "isotope": "63Cu", "quadrupole_coupling_size_MHz": 15.6, "highest_NQR_line_MHz": 8.12}, "Cu5": {"Vzz_1e21_V_per_m2": -3.65, "asymmetry": 0.5, "Vzz_axis": "along b", "isotope": "63Cu", "quadrupole_coupling_size_MHz": 19.4, "highest_NQR_line_MHz": 10.1}, "Al1": {"Vzz_1e21_V_per_m2": 0.59, "asymmetry": 0.91, "isotope": "27Al", "quadrupole_coupling_size_MHz": 2.1, "highest_NQR_line_MHz": 0.564}, "Al2": {"Vzz_1e21_V_per_m2": -0.55, "asymmetry": 0.21, "isotope": "27Al", "quadrupole_coupling_size_MHz": 1.95, "highest_NQR_line_MHz": 0.58}}}, "ground_state": {"method": "r²SCAN", "program": "dft", "energy_above_hull_meV_per_atom": 0, "magnetic_order": "none"}, "notes_on_the_results": {"notes": ["By Löwdin's projections, Cu1's d orbitals hold 9.75 electrons, and dxy + dx²−y² − (dxz + dyz)/2 − dz² is −0.01, with z along the axis of Vzz; Cu2's d orbitals hold 9.75 electrons, and dxy + dx²−y² − (dxz + dyz)/2 − dz² is −0.01, with z along the axis of Vzz; Cu5's d orbitals hold 9.72 electrons, and dxy + dx²−y² − (dxz + dyz)/2 − dz² is +0.01, with z along the axis of Vzz. These counts move charge from anions to cations, so they compare only between sites with like neighbours, and to about 0.03 electron. A positive imbalance makes Vzz more positive, but uneven p orbitals, which aren't counted, often outweigh it.", "At La, Al1 and Al2, a coarser mesh of k-points may change the gradient by up to a quarter, or by 0.04 × 10²¹ V/m² where it is small.", "Where the asymmetry is near 1, Vzz's sign and axis say little."]}, "run_times": {"this_property": ["r²SCAN single point with electric field gradients, 2 runs (12 atoms): 20 s (448 k-points) and 52 s (936 k-points) on 16 vCPUs.", "r²SCAN single point (12 atoms, 448 k-points): 55 s on 16 vCPUs (AMD EPYC).", "Together these used 34 vCPU-minutes."]}}